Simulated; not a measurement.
{"formula": "RbLiMoO4", "space_group": "Cc", "property": "Seebeck coefficient against doping and temperature", "of": {"carriers": "holes"}, "method": {"name": "Boltzmann equation at a constant relaxation time, on r²SCAN's bands with spin–orbit coupling", "program": "The DFT code and BoltzTraP2 26.3.1", "known_error": "In our only tests with gaps over 1 eV in r²SCAN, on three oxides and TiCoSb, whose gaps reach 2.2 eV, it fell short of all 14 measured coefficients, typically by a third. Our checks add no k-points between the lines that a note describes, so a value can occasionally be off by several times what they show, above all where many bands cross near an edge, as in a supercell."}, "notes": ["Each mass is that of one parabolic band with as many holes and the same conductivity or Seebeck coefficient.", "The values without an axis are for grains of all orientations side by side. In so low a symmetry the axes are the conductivity's principal ones, which are found anew at each doping and temperature.", "While one sign of carrier conducts, the coefficient depends on how the relaxation time changes with energy, and not on its length. The second set of values has scattering in proportion to the density of states, which in doped crystals missed measurements by more, nearly always falling short, and sometimes had the wrong sign.", "Doping only moves the Fermi level in the static crystal's bands, which is crude at 10²¹ per cm³. Phonon drag and polarons are left out, and whether the crystal can be so doped or so heated isn't calculated.", "The remaining notes are on the crystal's structure and ground state.", "In a wide-gap oxide of Ti, V, Nb, Ta, Mo or W, the gap in r²SCAN is typically 0 to 15% below the measured edge of absorption, by our tests."], "caution": "Some of these results are doubtful; see the notes after them.", "values": {"net_doping_per_cm3": [1e+18, 1e+19, 1e+20, 1e+21], "seebeck_coefficient_microvolt_per_K": {"300 K": [766, 568, 370, 177], "600 K": [842, 643, 445, 248], "900 K": [886, 688, 489, 292]}, "seebeck_coefficient_with_scattering_by_density_of_states_microvolt_per_K": {"300 K": [707, 508, 311, 121], "600 K": [800, 601, 403, 208], "900 K": [862, 664, 466, 270]}, "seebeck_coefficient_by_axis_microvolt_per_K": {"best conducting": {"300 K": [756, 558, 360, 166], "600 K": [827, 628, 430, 233], "900 K": [872, 674, 476, 278]}, "second": {"300 K": [775, 577, 379, 187], "600 K": [853, 655, 456, 260], "900 K": [895, 696, 498, 300]}, "third": {"300 K": [803, 605, 407, 214], "600 K": [878, 679, 481, 284], "900 K": [913, 714, 516, 318]}}, "conductivity_over_relaxation_time_1e18_per_ohm_m_s": {"300 K": [0.003, 0.03, 0.3, 2.6], "600 K": [0.0015, 0.015, 0.15, 1.4], "900 K": [0.00099, 0.0098, 0.098, 0.94]}, "conductivity_over_relaxation_time_by_axis_1e18_per_ohm_m_s": {"best conducting": {"300 K": [0.0058, 0.058, 0.57, 4.8], "600 K": [0.0026, 0.026, 0.26, 2.3], "900 K": [0.0016, 0.016, 0.16, 1.5]}, "second": {"300 K": [0.0021, 0.021, 0.21, 1.8], "600 K": [0.0011, 0.011, 0.11, 1.0], "900 K": [0.00079, 0.0078, 0.078, 0.75]}, "third": {"300 K": [0.0011, 0.011, 0.11, 1.0], "600 K": [0.00072, 0.0072, 0.072, 0.69], "900 K": [0.00056, 0.0056, 0.056, 0.55]}}, "fermi_level_below_the_valence_band_top_eV": {"300 K": [-0.18, -0.12, -0.06, 0.01], "600 K": [-0.42, -0.3, -0.18, -0.06], "900 K": [-0.68, -0.5, -0.32, -0.14]}, "conductivity_mass_in_electron_masses": {"300 K": [9.4, 9.4, 9.5, 11], "600 K": [19, 19, 19, 21], "900 K": [29, 29, 29, 30]}, "seebeck_mass_in_electron_masses": {"300 K": [8.3, 8.3, 8.2, 7.9], "600 K": [7.4, 7.4, 7.4, 7.2], "900 K": [7.0, 7.0, 6.9, 6.8]}, "highest_power_factor_over_relaxation_time_1e10_W_per_m_K2_s": {"300 K": 8.1, "600 K": 8.4, "900 K": 8.0}, "doping_at_that_power_factor_per_cm3": {"300 K": 9e+20, "600 K": 1e+21, "900 K": 1e+21}, "seebeck_coefficient_at_that_power_factor_microvolt_per_K": {"300 K": 190, "600 K": 248, "900 K": 292}, "gap_of_these_bands_eV": 5.03}, "structure": {"cell": {"a": 9.717, "b": 5.668, "c": 10.034, "beta": 111.07}, "sites": [["Rb", "4a", 0, 0.2187, 0], ["Li", "4a", 0.1194, 0.2407, 0.3708], ["Mo", "4a", 0.2444, 0.2499, 0.7468], ["O", "4a", 0.1152, 0.0594, 0.7783], ["O", "4a", 0.2022, 0.4546, 0.2739], ["O", "4a", 0.236, 0.2118, 0.5693], ["O", "4a", 0.4243, 0.1851, 0.8661]], "relaxed_in": "r²SCAN", "starting_structure": "a calculated one from the Materials Project"}, "ground_state": {"method": "r²SCAN", "program": "dft", "energy_above_hull_meV_per_atom": 0, "magnetic_order": "none"}, "notes_on_the_results": {"notes": ["The holes are so heavy that they may hop rather than move in bands, which the calculation assumes.", "The bands have a gap of 5.03 eV, against a gap of 5.04 eV without spin–orbit coupling.", "Within 0.3 eV of their top, the valence bands have maxima at the zone-boundary point k = (1, 0, 0) (one valley), at Γ (one valley, 0.02 eV lower), at Γ (one valley, 0.05 eV lower), at a point near k = (0.29, 0, 0.18) (2 valleys, 0.12 eV lower) and further off at other points. Here k is in the reciprocal axes of the conventional cell. Valleys with a barrier of under 15 meV between them count as one. Where two bands cross, the interpolation can make the crossing look like a valley.", "The sums count the calculated bands' states within 1.2 eV of the band edges, with BoltzTraP2's limit on the Fermi function's argument (fd._FD_XMAX) set to 60. For the second set, our script finds the mean squared velocity at each energy in bins of 0.005 meV, on up to eight randomly shifted k-meshes.", "BoltzTraP2 interpolated the bands from 790 k-points that symmetry leaves distinct, and misses further points near the edges by about 1 meV. The crystal's lattice planes lie up to 9.4 Å apart, so each k-point near a band edge was put on a line of 16 across the zone, at right angles to those planes. As a check, the sums were repeated with lines of half as many, and with a Fourier series that is smoother from one line to the next, each time with other random shifts. That changes the given tables of Seebeck coefficients and conductivities by 2% or less, with a coefficient's size taken as at least 86 μV/K and at most 500.", "The highest power factor is sought among the dopings of 10¹⁷ to 10²¹ per cm³ that give the coefficient the carriers' own sign, and leave the Fermi level within 0.5 eV of the gap. At 600 and 900 K it is still rising at one of those limits."]}, "run_times": {"this_property": ["r²SCAN+SOC single point with band energies, 2 runs (14 atoms, 32 k-points): 19 s (bands at 41 k-points) and 29 s (bands at 48 k-points) on 16 vCPUs (Intel Xeon).", "r²SCAN+SOC single point with band energies, 3 runs (14 atoms, 32 k-points): from 79 s to 3.0 min (both of those: bands at 248 k-points) on 16 vCPUs (Intel Xeon), summing to 6.4 min.", "BoltzTraP2, band interpolation and Boltzmann transport, 3 runs (14 atoms, 34 bands): from 34 s (398 irreducible k-points) to 48 s (790 irreducible k-points) on 4 vCPUs (AMD EPYC), summing to 2.1 min.", "BoltzTraP2, band interpolation and search for valleys (14 atoms, 34 bands, 53 irreducible k-points): 3 s on 4 vCPUs (AMD EPYC).", "Together these used 2.1 vCPU-hours."]}}